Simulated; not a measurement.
{"formula": "ZnS2", "space_group": "Pa-3", "property": "the band gap in LAK, TASK, mTASK or HLE17, semilocal stand-ins for a hybrid", "method": {"name": "a meta-GGA made for gaps, starting from the crystal as relaxed in r²SCAN", "program": "VASP 6.6.1", "settings": {"functional": "LAK"}, "run_in": "LAK", "in_general": "Each meta-GGA is self-consistent on the ground state's structure and magnetic order, without spin–orbit coupling. Against measured gaps, our mean signed errors for s–p semiconductors and for insulators over 4.5 eV were: TASK +0.1 and −0.5 eV, mTASK +0.4 and +0.5, LAK −0.2 and −2.4, HLE17 −0.3 and −1.7, and r²SCAN −0.6 and −2.5. All were low for oxides with empty d shells, and TASK averaged −0.7 in oxides and fluorides. VASP gives the levels, and our own scripts find the band edges. Any check in GPAW calls Libxc through a wrapper of our own for LAK and HLE17, and makes some of its PAW files afresh."}, "values": {"band_gap_in_LAK_in_eV": 2.2, "excess_of_the_least_direct_gap_over_the_band_gap_in_LAK_in_eV": 0.1}, "structure": {"cell": {"a": 5.949}, "sites": [["Zn", "4a", 0, 0, 0], ["S", "8c", 0.3994, 0.3994, 0.3994]], "relaxed_in": "r²SCAN", "starting_structure": "a calculated one from the Materials Project"}, "notes_on_the_results": {"notes": ["Band gap in LAK, by VASP, on the structure that r²SCAN gave: 2.20 eV, indirect, from Γ to a point near k = (0.24, 0.24, 0.24). The least direct gap is 2.30 eV, at Γ. Here k is in the reciprocal axes of the conventional cell.", "Band gap in r²SCAN itself, by our DFT code in the ground state: 1.81 eV, indirect, from Γ to a point near k = (0.23, 0.23, 0.23)."]}, "run_times": {"this_calculation": ["VASP, LAK ground state and band-edge search (12 atoms, 54 k-points): 2.3 min on 16 vCPUs (AMD EPYC)."]}}